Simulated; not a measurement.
{"formula": "SrCaPd4Ge2", "space_group": "P-6m2", "property": "Bader charges", "method": {"name": "r²SCAN, with Bader's analysis of the density", "program": "our DFT code", "known_error": "In our tests on over 100 crystals, our DFT code's and VASP's mean charges of an element differed by 0.01 e in the median, and by about 0.3 e at most, in perchlorates, where our DFT code's match a calculation with all the electrons."}, "notes": ["A Bader charge is not an oxidation state: in a salt it's usually smaller, and in an alloy it also counts how the atoms share the space.", "Our own script averages the atoms' charges, and gives any maximum of the density on a bond between two like atoms of a non-metal or metalloid to those atoms.", "Electrons between the atoms, as in an electride, count as an atom's unless the density has a maximum there."], "structure": {"cell": {"a": 4.355, "c": 10.067}, "sites": [["Sr", "1a", 0, 0, 0], ["Ca", "1d", "1/3", "2/3", 0.5], ["Pd", "2g", 0, 0, 0.3145], ["Pd", "2h", "1/3", "2/3", 0.2071], ["Ge", "2i", "2/3", "1/3", 0.2606]], "relaxed_in": "r²SCAN", "starting_structure": "a calculated one from the Open Quantum Materials Database"}, "values": {"mean_charges_e": {"Sr": 1.41, "Ca": 1.44, "Pd": -0.68, "Ge": -0.06}, "mean_basin_volumes_Å3": {"Sr": 19.8, "Ca": 14.1, "Pd": 22.4, "Ge": 20.9}}, "ground_state": {"method": "r²SCAN", "program": "our DFT code", "energy_above_hull_meV_per_atom": 66, "magnetic_order": "none"}, "run_times": {"this_property": ["Our DFT code, r²SCAN single point with Bader charges (8 atoms, 720 k-points): 23 s on 4 vCPUs (AMD EPYC)."]}}